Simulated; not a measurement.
{"formula": "Al4SnO7", "space_group": "Pmn2_1", "property": "Mössbauer parameters", "of": {"nucleus": "119Sn"}, "method": {"name": "r²SCAN", "program": "dft", "known_error": "In our tests its isomer shifts missed 27 measured ones by 0.12 mm/s on average, and its splittings were typically a quarter off, and too large for tin(II)."}, "notes": ["The parameters are for atoms at rest. Velocities are for the γ ray of 23.87 keV. The splitting has the sign of eQVzz, for the excited level's tabulated quadrupole moment Q of −132 mb (Stone, IAEA, INDC(NDS)-0833, 2021).", "The isomer shift is against CaSnO₃ or SnO₂, from the density at the nucleus by a straight line that is fitted to the measured shifts of 27 sites. How well it ranks similar crystals hasn't been tested.", "Spin–orbit coupling is left out, which can move the gradients at and beside Sn. In our tests it moved some heavy elements' by next to nothing, and Bi's in Bi₂Se₃ by over half.", "The remaining notes are on the crystal's structure and ground state.", "The gap in r²SCAN is typically 20 to 30% too narrow, by our tests."], "structure": {"cell": {"a": 12.64, "b": 5.177, "c": 4.966}, "sites": [["Al", "4b", 0.1207, 0.1699, 0], ["Al", "4b", 0.2443, 0.6732, 0.0139], ["Sn", "2a", 0, 0.6663, 0.3401], ["O", "2a", 0, 0.3104, 0.1005], ["O", "4b", 0.1237, 0.8375, 0.0835], ["O", "4b", 0.1479, 0.1957, 0.6646], ["O", "4b", 0.2199, 0.3643, 0.1676]], "relaxed_in": "r²SCAN", "starting_structure": "a calculated one from the Alexandria database"}, "values": {"sites": {"Sn": {"isomer_shift_mm_per_s": 3.43, "quadrupole_splitting_mm_per_s": 1.6, "Vzz_1e21_V_per_m2": -19.3, "asymmetry": 0.01, "Vzz_axis": "along c"}}}, "ground_state": {"method": "r²SCAN", "program": "dft", "energy_above_hull_meV_per_atom": 110, "magnetic_order": "none"}, "notes_on_the_results": {"notes": ["By Löwdin's projections, Sn's valence shell holds 1.69 s and 1.17 p electrons, of which the p orbital along the axis of Vzz holds 0.56 electrons, and the two across it 0.31 each on average. These counts move charge from anions to cations, so they compare only between sites with like neighbours, and to about 0.03 electron. In our tests such counts followed large changes of a gradient, but not always those of about 10%. In a few test crystals an s electron was worth about +3.6 mm/s of shift, and a p electron −0.4."]}, "run_times": {"this_property": ["r²SCAN single point with electric field gradients (24 atoms, 120 k-points): 31 s on 4 vCPUs (AMD EPYC).", "r²SCAN single point (24 atoms, 120 k-points): 46 s on 4 vCPUs (AMD EPYC).", "Together these used 5.1 vCPU-minutes."]}}